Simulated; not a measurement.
{"formula": "Ba5Bi2OSe", "space_group": "P4/mmm", "property": "Seebeck coefficient against doping and temperature", "of": {"carriers": "holes"}, "method": {"name": "Boltzmann equation at a constant relaxation time, on r²SCAN's bands with spin–orbit coupling and without rVV10", "program": "The DFT code and BoltzTraP2 26.3.1", "known_error": "In our tests on 18 doped crystals with gaps under 1 eV in r²SCAN, it missed 76 measured coefficients by 24 μV/K in the median, and nine in ten by under 100. Our checks add no k-points between the lines that a note describes, so a value can occasionally be off by several times what they show, above all where many bands cross near an edge, as in a supercell."}, "notes": ["The undoped values hang on the gap, and the coefficient above all on the assumption that electrons and holes have the same relaxation time. At 300 K they hold only for a perfect crystal, since a real one's defects can outnumber so few carriers.", "Each mass is that of one parabolic band with as many holes and the same conductivity or Seebeck coefficient. Those are of the holes alone, and count the undoped crystal's own among them.", "While one sign of carrier conducts, the coefficient depends on how the relaxation time changes with energy, and not on its length. The second set of values has scattering in proportion to the density of states, which in doped crystals missed measurements by more, nearly always falling short, and sometimes had the wrong sign.", "The highest power factor is sought among the dopings of 10¹⁷ to 10²¹ per cm³ that give the coefficient the carriers' own sign, and leave the Fermi level within 0.5 eV of the gap.", "Doping only moves the Fermi level in the static crystal's bands, which is crude at 10²¹ per cm³. Phonon drag and polarons are left out, and whether the crystal can be so doped or so heated isn't calculated.", "The remaining notes are on the crystal's structure and ground state.", "The ground state's two gaps alone don't show whether spin–orbit coupling has inverted the bands.", "Without spin–orbit coupling, the gap in r²SCAN+rVV10 of a compound of Pb, Bi or Po can be far wider than the real one, as it is in PbTe and Bi₂Te₃.", "With spin–orbit coupling a gap in r²SCAN+rVV10 is usually too narrow, unless the bands are inverted, so it needn't be nearer the real one than the gap without."], "caution": "Some of these results are doubtful; see the notes after them.", "values": {"net_doping_per_cm3": [1e+18, 1e+19, 1e+20, 1e+21], "seebeck_coefficient_microvolt_per_K": {"300 K": [323, 148, 29, null], "600 K": [238, 217, 65, null], "900 K": [86, 201, 105, null]}, "seebeck_coefficient_with_scattering_by_density_of_states_microvolt_per_K": {"300 K": [257, 95, 3, null], "600 K": [214, 166, 18, null], "900 K": [118, 165, 40, null]}, "seebeck_coefficient_by_axis_microvolt_per_K": {"a": {"300 K": [325, 149, 28, null], "600 K": [246, 218, 62, null], "900 K": [95, 202, 98, null]}, "c": {"300 K": [273, 88, 94, null], "600 K": [-72, 191, 245, null], "900 K": [-158, 146, 294, null]}}, "conductivity_over_relaxation_time_1e18_per_ohm_m_s": {"300 K": [0.16, 1.5, 9.0, null], "600 K": [0.22, 1.3, 8.3, null], "900 K": [0.75, 1.3, 7.4, null]}, "conductivity_over_relaxation_time_by_axis_1e18_per_ohm_m_s": {"a": {"300 K": [0.24, 2.2, 13, null], "600 K": [0.32, 1.9, 12, null], "900 K": [1.1, 1.9, 11, null]}, "c": {"300 K": [0.011, 0.077, 0.22, null], "600 K": [0.017, 0.052, 0.42, null], "900 K": [0.087, 0.089, 0.73, null]}}, "undoped_seebeck_coefficient_microvolt_per_K": {"300 K": 121, "600 K": 80, "900 K": 56}, "undoped_seebeck_coefficient_with_scattering_by_density_of_states_microvolt_per_K": {"300 K": 133, "600 K": 101, "900 K": 101}, "undoped_seebeck_coefficient_by_axis_microvolt_per_K": {"a": {"300 K": 140, "600 K": 94, "900 K": 67}, "c": {"300 K": -286, "600 K": -256, "900 K": -190}}, "undoped_conductivity_over_relaxation_time_1e18_per_ohm_m_s": {"300 K": 0.004, "600 K": 0.17, "900 K": 0.73}, "undoped_conductivity_over_relaxation_time_by_axis_1e18_per_ohm_m_s": {"a": {"300 K": 0.0057, "600 K": 0.24, "900 K": 1.0}, "c": {"300 K": 0.00054, "600 K": 0.02, "900 K": 0.092}}, "undoped_carriers_of_each_sign_per_cm3": {"300 K": 1.4e+16, "600 K": 7.7e+17, "900 K": 4.3e+18}, "fermi_level_below_the_valence_band_top_eV": {"300 K": [-0.03, 0.05, 0.24, null], "600 K": [-0.11, 0.01, 0.22, null], "900 K": [-0.12, -0.04, 0.19, null]}, "conductivity_mass_in_electron_masses": {"300 K": [0.17, 0.19, 0.31, null], "600 K": [0.22, 0.23, 0.34, null], "900 K": [0.27, 0.28, 0.38, null]}, "seebeck_mass_in_electron_masses": {"300 K": [0.26, 0.28, 0.2, null], "600 K": [0.27, 0.27, 0.24, null], "900 K": [0.27, 0.27, 0.27, null]}, "highest_power_factor_over_relaxation_time_1e10_W_per_m_K2_s": {"300 K": 3.3, "600 K": 6.5, "900 K": 9.1}, "doping_at_that_power_factor_per_cm3": {"300 K": 1e+19, "600 K": 2e+19, "900 K": 4e+19}, "seebeck_coefficient_at_that_power_factor_microvolt_per_K": {"300 K": 143, "600 K": 166, "900 K": 151}, "gap_of_these_bands_eV": 0.28}, "structure": {"cell": {"a": 5.183, "c": 12.556}, "sites": [["Ba", "1a", 0, 0, 0], ["Ba", "2e", 0, 0.5, 0.5], ["Ba", "2h", 0.5, 0.5, 0.2504], ["Bi", "2g", 0, 0, 0.2909], ["O", "1d", 0.5, 0.5, 0.5], ["Se", "1c", 0.5, 0.5, 0]], "relaxed_in": "r²SCAN+rVV10", "starting_structure": "a calculated one from the Alexandria database"}, "ground_state": {"method": "r²SCAN+rVV10", "program": "dft", "energy_above_hull_meV_per_atom": 53, "magnetic_order": "none"}, "notes_on_the_results": {"notes": ["The undoped crystal's own electrons and holes change the coefficient by 10 μV/K or more up to 10¹⁸ per cm³ at 600 K and up to 10¹⁹ at 900 K, and the second set's often at heavier doping and lower temperature too. Those values hang on the gap, and on giving electrons and holes the same relaxation time. r²SCAN usually makes a gap too narrow. HSE06 gives these bands a gap of 0.44 eV.", "The bands have a gap of 0.28 eV, against a gap of 0.80 eV without spin–orbit coupling.", "The sums count the calculated bands' states within 1.2 eV of the band edges, with BoltzTraP2's limit on the Fermi function's argument (fd._FD_XMAX) set to 60. For the second set, our script finds the mean squared velocity at each energy in bins of 0.005 meV, on up to eight randomly shifted k-meshes.", "BoltzTraP2 interpolated the bands from 191 k-points that symmetry leaves distinct, and misses further points near the edges by about 2 meV. The crystal's lattice planes lie up to 12.6 Å apart, so each k-point near a band edge was put on a line of 16 across the zone, at right angles to those planes. As a check, the sums were repeated with lines of half as many, and with a Fourier series that is smoother from one line to the next, and on a coarser mesh of the interpolated bands, each time with other random shifts. That changes the given tables of Seebeck coefficients and conductivities by 4% or less, with a coefficient's size taken as at least 86 μV/K and at most 500.", "A null Seebeck coefficient at one doping is where the Fermi level would lie over 0.5 eV beyond the gap, which wasn't calculated.", "The values without an axis are for grains of all orientations side by side. It can conduct under 5% as well along c as it does at best, so the coefficient there is of little use, and a few carriers of the other sign can set it."]}, "run_times": {"this_property": ["r²SCAN single point, 2 runs (9 atoms): 12 s (32 k-points) and 20 s (100 k-points) on 4 vCPUs (Intel Xeon).", "r²SCAN single point with band energies, 2 runs (9 atoms, 72 k-points): 21 s (bands at 3 k-points) and 39 s (bands at 63 k-points) on 4 vCPUs (Intel Xeon).", "r²SCAN+SOC single point with band energies, 4 runs (9 atoms, 64 k-points): from 5 s (bands at 9 k-points) to 31 s (bands at 39 k-points) on 16 vCPUs, summing to 63 s.", "r²SCAN+SOC single point with band energies (9 atoms, 64 k-points, bands at 145 k-points): 2.8 min on 16 vCPUs (Intel Xeon).", "BoltzTraP2, band interpolation and Boltzmann transport, 4 runs (9 atoms, 11 bands): from 12 s to 20 s (both of those: 191 irreducible k-points) on 4 vCPUs (AMD EPYC), summing to 58 s.", "Together these used 71 vCPU-minutes."]}}